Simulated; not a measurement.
{"film": "amorphous In–Ga–Zn oxide (In:Ga:Zn = 5:1:6)", "defect": "an oxygen vacancy", "method": "Plane-wave PAW DFT in VASP 6.6.1, with the potentials In_d, Ga_d_GW, Zn, O and H, at 450 eV, in a periodic amorphous cell of about 72 metal atoms, made self-consistent at the one k-point (¼, ¼, ¼). Each run begins with a rough one in PBEsol, which in a charged cell gives a BRMIX warning, as it starts from neutral atoms. Every run is a single point at a structure that r²SCAN relaxed in our DFT code, in a cell that a learned potential had quenched. A defect's structure is a minimum from a search about one site. It needn't be the lowest there, nor its charge the stable one. The cell has one defect for about 100 O, and a uniform background cancels any charge. Its O are matched to the perfect film's by the least movement, which also names any vacant site, and a distance from the defect is from the nearest of that site and its H. The O K edge is the absorption of X-rays by one O's 1s electron, in the dipole approximation, as the mean of three polarisations. The cell is made self-consistent, without spin, with a whole 1s electron or half of one taken from that O and from the cell, in the meta-GGA r²SCAN or LAK. With that density held, the empty levels are found at four special k-points. A line's energy is its level, plus the cost in total energy of the whole hole in the same functional, plus one constant for each method, which puts crystalline ZnO's highest peak at 537.6 eV, the median of seven published spectra, which span 1.1 eV. Lines are Gaussians, 1 eV wide at half height, and there are no vibrations or excitations of a second electron. Everything is for 528 to 548 eV. The edge is where the cross-section first reaches 0.25 Mb, the mean energy is weighted by it, and a peak is a maximum that stands out by 3% of the highest. An initial-state shift is the depth of r²SCAN's 1s level with no hole, less the mean in the perfect cell. For that, the levels of the half of the atoms that lie furthest from the defect are aligned with the perfect cell's. The O is the hydroxyl's, or at a vacancy the one within 4 Å whose level the vacancy changes most, up or down. It's compared with the O at the same site of the perfect film. A film's spectrum would be the mean over all its O. In, Ga and Zn count as bonded to O within 2.65, 2.35 and 2.5 Å, and to H within 2.45, 2.2 and 2.25, and H to O within 1.3.", "film's_making": "The film is modelled by 7 cubic, periodic and stoichiometric cells of 162 atoms, with no surface and no hydrogen of their own. A learned potential cooled each from a melt, at 10 K/ps from 1,900 to 700 K, at no pressure. 1 more of this film's cells was dropped for beginning to crystallise. r²SCAN relaxed the cells to zero pressure, though a cube keeps a shear stress of about 1 GPa, and aged them: it put a vacancy (neutral, and +2) or a proton at each O, or a hydride beside each metal atom, relaxed, undid that and relaxed again, and kept any form that was over 0.04 eV lower with no O–O or metal–metal bond. A wider search can still find lower ones. A sputtered or ALD film isn't made so, and its structure may differ.", "known_errors": "At three sites in r²SCAN with a whole hole, a 3×3×3 mesh in place of the four k-points changed the cross-section by 1% on average, and moved the edge and peaks by at most 0.1 eV, though a faint peak can come or go. No larger cell was tried, and no second code has repeated a spectrum.", "lab_check": "Six measured peaks of crystalline β-Ga₂O₃, In₂O₃ and Mg(OH)₂ were compared with our nearest ones. On the scale that we had fixed beforehand, from the highest peaks of ZnO and MgO, r²SCAN's with a whole hole were 1.0 eV off on average, or 30% of the peaks' spacing, which misses our bar of 15%. That matched different peaks of MgO, so after seeing the spectra we set the scale here on ZnO alone. On it the miss is 0.5 eV (15%) with a whole hole in either functional, which is no fresh test. Half a hole does as well on the oxides, but gives no separate first peak in the hydroxide. The heights weren't checked, and we found no measured spectrum of a film like these or of a defect.", "series": "O K edges: oxygen vacancies in amorphous In–Ga–Zn oxide (In:Ga:Zn = 5:1:6)", "cell": {"name": "cell 3, site 79", "atoms_with_no_defect": "In30 Ga6 Zn36 O90", "side_Å": 12.78, "film's_density_g/cm³": 6.14}, "charge": "0", "metals_about_the_vacant_site_in_the_perfect_film": "In2Zn2", "atoms_within_4_Å_of_the_defect_or_described_below,_by_their_numbers_in_this_cell,_xyz_in_Å": "the vacant site: 0.00 0.00 0.00; In 8: 0.97 -0.09 -1.33; Zn 39: -0.08 -1.66 0.77; Zn 65: 1.09 0.27 1.79; In 14: -1.00 2.03 -0.29; O 82: -0.10 1.96 1.58; O 145: 0.42 1.88 -1.80; O 89: -0.67 -2.61 -0.72; O 158: 1.79 -1.77 1.44; O 140: -2.95 1.44 0.01; O 72: 3.13 0.44 -0.99; O 92: -1.16 -2.21 2.37; O 117: 2.58 1.50 1.83; O 116: 1.55 -1.20 -2.94; Ga 31: -3.67 -0.21 -0.07; O 95: -3.16 -0.88 -1.74; O 93: 0.65 0.11 3.70; Zn 62: -2.38 -2.63 -1.50; Zn 71: 1.35 3.30 1.66", "about_this_form": ["In r²SCAN this form's highest filled level lies 0.3 to 0.7 eV under the conduction edge. "], "O": "atom 158", "is": "the most changed O within 4 Å", "neighbours_(and_how_many_O_each_metal_has)": "Zn at 2.00 Å (3 O), In at 2.09 Å (5 O), Zn at 2.17 Å (5 O), Zn at 2.19 Å (4 O)", "from_the_defect_Å": 2.9, "in_the_perfect_film": "Zn at 1.97 Å (4 O), Zn at 2.06 Å (5 O), In at 2.09 Å (6 O)", "moved_from_there_Å": 0.28, "initial-state_shift_in_r²SCAN_eV": 0.14, "of_which_the_change_from_the_perfect_film_eV": 0.38, "absorption_in_the_perfect_film": {"cross-section_in_Mb_at_every_0.5_eV_from_528_eV": {"r²SCAN, whole hole": "0.00 0.00 0.00 0.01 0.03 0.08 0.17 0.31 0.55 0.80 0.88 0.84 0.73 0.67 0.78 0.94 0.93 0.79 0.65 0.59 0.61 0.64 0.59 0.51 0.43 0.39 0.41 0.44 0.44 0.42 0.38 0.35 0.34 0.33 0.31 0.33 0.37 0.37 0.32 0.32 0.33", "r²SCAN, half a hole": "0.00 0.00 0.01 0.03 0.07 0.13 0.22 0.38 0.62 0.84 0.92 0.82 0.67 0.71 0.90 1.07 1.13 0.99 0.82 0.76 0.81 0.80 0.73 0.63 0.52 0.51 0.56 0.58 0.55 0.51 0.46 0.43 0.38 0.35 0.37 0.42 0.42 0.38 0.36 0.37 0.38", "LAK, whole hole": "0.00 0.00 0.00 0.01 0.03 0.09 0.18 0.32 0.57 0.79 0.86 0.81 0.72 0.66 0.77 0.92 0.90 0.76 0.61 0.56 0.59 0.63 0.57 0.48 0.41 0.36 0.38 0.42 0.42 0.40 0.38 0.35 0.35 0.33 0.31 0.33 0.37 0.36 0.32 0.32 0.32"}, "peaks_in_eV_(and_Mb)": {"r²SCAN, whole hole": "533.0 (0.88), 535.7 (0.96), 538.5 (0.64), 541.7 (0.45), 546.2 (0.38)", "r²SCAN, half a hole": "532.9 (0.92), 535.9 (1.13), 538.2 (0.82), 541.4 (0.58), 545.8 (0.43)", "LAK, whole hole": "532.9 (0.86), 535.7 (0.94), 538.5 (0.63), 541.8 (0.43), 546.1 (0.37)"}, "edge_eV": {"r²SCAN, whole hole": 531.32, "r²SCAN, half a hole": 531.11, "LAK, whole hole": 531.28}, "mean_energy_eV": {"r²SCAN, whole hole": 538.15, "r²SCAN, half a hole": 538.23, "LAK, whole hole": 538.12}}, "absorption_with_the_defect": {"cross-section_in_Mb_at_every_0.5_eV_from_528_eV": {"r²SCAN, whole hole": "0.00 0.00 0.00 0.01 0.05 0.14 0.29 0.54 0.72 0.74 0.66 0.56 0.57 0.68 0.76 0.83 0.90 0.91 0.75 0.56 0.51 0.57 0.63 0.59 0.53 0.48 0.45 0.45 0.40 0.34 0.33 0.35 0.34 0.30 0.31 0.38 0.42 0.42 0.40 0.40 0.39", "r²SCAN, half a hole": "0.00 0.00 0.01 0.06 0.13 0.23 0.44 0.69 0.77 0.75 0.65 0.58 0.66 0.77 0.85 0.93 1.08 1.10 0.91 0.70 0.64 0.71 0.78 0.75 0.68 0.61 0.60 0.55 0.45 0.42 0.44 0.42 0.34 0.34 0.39 0.45 0.48 0.46 0.45 0.44 0.43", "LAK, whole hole": "0.00 0.00 0.00 0.01 0.07 0.16 0.32 0.56 0.70 0.71 0.64 0.54 0.57 0.67 0.74 0.81 0.88 0.88 0.70 0.53 0.50 0.56 0.60 0.56 0.50 0.46 0.43 0.43 0.39 0.32 0.32 0.34 0.33 0.30 0.31 0.37 0.41 0.42 0.40 0.40 0.38"}, "peaks_in_eV_(and_Mb)": {"r²SCAN, whole hole": "532.3 (0.75), 536.3 (0.92), 539.0 (0.63), 543.6 (0.36), 546.3 (0.43)", "r²SCAN, half a hole": "532.0 (0.77), 536.3 (1.13), 539.1 (0.78), 546.0 (0.48)", "LAK, whole hole": "532.2 (0.72), 536.2 (0.90), 538.9 (0.60), 543.6 (0.35), 546.3 (0.42)"}, "edge_eV": {"r²SCAN, whole hole": 530.9, "r²SCAN, half a hole": 530.58, "LAK, whole hole": 530.82}, "mean_energy_eV": {"r²SCAN, whole hole": 538.25, "r²SCAN, half a hole": 538.22, "LAK, whole hole": 538.23}}, "change_from_the_perfect_film_eV": {"edge": {"r²SCAN, whole hole": -0.42, "r²SCAN, half a hole": -0.54, "LAK, whole hole": -0.46}, "mean energy": {"r²SCAN, whole hole": 0.1, "r²SCAN, half a hole": -0.01, "LAK, whole hole": 0.11}}, "run_times": ["r²SCAN ground state, with core levels and field gradients, in VASP, 2 runs (161 to 162 atoms): 511 to 588 s each on 16 vCPUs (AMD EPYC).", "r²SCAN single point with a core hole, and its absorption at that density, in VASP, 2 runs (161 to 162 atoms): 1,792 to 2,575 s each on 16 vCPUs (AMD EPYC, Intel Xeon).", "r²SCAN single point with half a core hole, and its absorption at that density, in VASP, 2 runs (161 to 162 atoms): 1,941 to 2,289 s each on 16 vCPUs (AMD EPYC, Intel Xeon).", "LAK single point with a core hole, and its absorption at that density, in VASP, 2 runs (161 to 162 atoms): 1,910 to 2,140 s each on 16 vCPUs (AMD EPYC, Intel Xeon).", "LAK ground state, with core levels and field gradients, in VASP, 2 runs (161 to 162 atoms): 661 to 673 s each on 16 vCPUs (AMD EPYC)."]}